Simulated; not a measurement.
{"formula": "C15H14Cl2CuN6O2", "space_group": "P-1", "property": "band gap and magnetic moments under pressure", "method": {"name": "r²SCAN+rVV10, from cells of slightly less and more volume with the shape and atoms relaxed, at 0 K", "program": "dft", "known_error": "In our tests of r²SCAN on nine mostly stiff crystals without moments, the gap's dE/d ln V was on average 1.0 eV from the measured one and its dE/dP 7 meV per GPa, though a soft crystal's error per GPa can be many times that, and those tests say nothing of a magnet's slopes."}, "notes": ["Its molecules, chains or layers are only weakly bound to one another, so the modulus, and any slope per GPa, is rough.", "The remaining notes are on the crystal's structure and ground state.", "Without a U, the gap in r²SCAN+rVV10 of a compound with moments on an open d shell can be several times too narrow.", "r²SCAN+rVV10 can choose the wrong magnetic order, or give one to a crystal that really has none."], "caution": "Some of these results are doubtful; see the notes after them.", "structure": {"cell": {"a": 9.342, "b": 9.38, "c": 11.768, "alpha": 95.6, "beta": 105.01, "gamma": 118.98}, "sites": [["Cu", "2i", 0.0001, 0.0875, 0.1322], ["C", "2i", 0.1187, 0.7465, 0.3512], ["C", "2i", 0.1893, 0.863, 0.4757], ["C", "2i", 0.2039, 0.7377, 0.9108], ["C", "2i", 0.2078, 0.6075, 0.8444], ["C", "2i", 0.2778, 0.8132, 0.5761], ["C", "2i", 0.3116, 0.4463, 0.5442], ["C", "2i", 0.313, 0.3059, 0.5682], ["C", "2i", 0.3335, 0.8391, 0.0245], ["C", "2i", 0.3393, 0.5733, 0.8834], ["C", "2i", 0.4032, 0.3827, 0.2882], ["C", "2i", 0.4055, 0.5267, 0.2639], ["C", "2i", 0.4515, 0.3194, 0.6628], ["C", "2i", 0.4561, 0.601, 0.6191], ["C", "2i", 0.4657, 0.8078, 0.063], ["C", "2i", 0.4696, 0.6787, 0.9937], ["O", "2i", 0.013, 0.4199, 0.6422], ["O", "2i", 0.4249, 0.8227, 0.5478], ["N", "2i", 0.0184, 0.3766, 0.2613], ["N", "2i", 0.0631, 0.7408, 0.8411], ["N", "2i", 0.0651, 0.5423, 0.7412], ["N", "2i", 0.2809, 0.2136, 0.237], ["N", "2i", 0.338, 0.126, 0.2901], ["N", "2i", 0.4947, 0.2354, 0.3746], ["H", "2i", 0.0553, 0.7859, 0.2809], ["H", "2i", 0.0844, 0.8675, 0.4972], ["H", "2i", 0.2188, 0.7332, 0.3287], ["H", "2i", 0.1911, 0.6837, 0.5778], ["H", "2i", 0.2043, 0.182, 0.5126], ["H", "2i", 0.2069, 0.4363, 0.4706], ["H", "2i", 0.2817, 0.9897, 0.4726], ["H", "2i", 0.3006, 0.5168, 0.1905], ["H", "2i", 0.3305, 0.9383, 0.0773], ["H", "2i", 0.3384, 0.4721, 0.8296], ["H", "2i", 0.3272, 0.8997, 0.6654], ["H", "2i", 0.4434, 0.2042, 0.6783], ["H", "2i", 0.4197, 0.3352, 0.9717], ["H", "2i", 0.4257, 0.1142, 0.8521], ["Cl", "2i", 0.046, 0.1687, 0.9577], ["Cl", "2i", 0.0929, 0.017, 0.7178]], "relaxed_in": "r²SCAN+rVV10", "starting_structure": "a measured one from the Crystallography Open Database"}, "values": {"gap_slope_with_pressure_meV_per_GPa": 12.8, "gap_slope_with_log_volume_eV": -0.16, "least_direct_gap_slope_with_log_volume_eV": -0.4, "log_moment_slope_with_log_volume": null, "hydrostatic_bulk_modulus_GPa": 12.4}, "ground_state": {"method": "r²SCAN+rVV10", "program": "dft", "energy_above_hull_meV_per_atom": 392, "band_gap_eV": 1.29, "magnetic_order": "ferromagnetic", "kind_of_order_is_decided_in_this_method": false}, "notes_on_the_results": {"notes": ["With 2% less and more volume (steps of 0.02 in ln V), and the shape and atoms relaxed, in the same magnetic order, the pressure changes by +0.27 and −0.23 GPa, which is a bulk modulus of 12.4 GPa. Each 1% of volume changes a by 0.30%, b by 0.24% and c by 0.25%, and the angles too.", "The r²SCAN+rVV10 gap changes by +2 meV when squeezed and by −4 meV when stretched, so dE/d ln V is −0.16 eV and dE/dP is 12.8 meV per GPa.", "The least direct gap changes by +9 meV when squeezed and by −7 meV when stretched, so its dE/d ln V is −0.40 eV and its dE/dP is 32.4 meV per GPa.", "The moments are too weak for a slope, at 0.028 μB per atom. From the squeezed cell to the stretched one, the integral of the spin density's size is 0.028, 0.028 and 0.028 μB per atom.", "A slope of under 1 eV in the volume is within the method's error, so even its sign is unsure.", "The remaining notes are on the crystal's structure and ground state.", "Its volume ends 5% smaller than in the measured structure from which it began. The calculation leaves out thermal and zero-point expansion.", "The magnetic order is undecided, since the lowest states are too close to rank with confidence.", "The gap depends on the order: in r²SCAN+rVV10 and on the same k-points, another state, with opposed spins and no net moment, has a gap that is 0.15 eV wider."]}, "run_times": {"this_property": ["r²SCAN+rVV10 relaxation in a fixed cell, 11 runs (80 atoms, 48 k-points, spin-polarised): from 1.8 min (1 step) to 4.9 min (11 steps) on 16 vCPUs, summing to 34 min.", "r²SCAN+rVV10 single point with band energies, 3 runs (80 atoms, 48 k-points, spin-polarised): from 73 s (bands at 29 k-points) to 2.2 min (bands at 71 k-points) on 16 vCPUs (AMD EPYC), summing to 4.8 min.", "Together these used 10 vCPU-hours."]}}